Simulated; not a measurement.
{"film": "Ru", "face": "Ru(0001)", "precursor": "[RuCl2(CO)3]2", "co_reactants": ["H2O"], "about": "A calculated cycle of thermal atomic layer deposition (ALD), in growth on one face of the film itself, so it says nothing of nucleation on another material. Its values are calculated, and use a measurement only where they say so. The precursor and the process may never have been tried, and volatility wasn't calculated. * marks an adsorbed species, (g) a gas and (s) a solid. Formulas show which atoms are joined, and no multiple bonds.", "caveat": "In rev-vdW-DF2's tests of this slab with Cl, CO and an adatom, a finer k-mesh than the energies' moved an energy of adsorption by up to 0.01 eV (0.5%), a wider cell (where the site was the same) by 0.01 eV (0.6%), and more held layers by 0.07 eV (3.3%), where the percentages are of those energies' mean size.", "series": ["Thermal ALD on Ru(0001) with H2O, in which the metal's precursor changes", "Thermal ALD on Ru(0001) from [RuCl2(CO)3]2, in which the co-reactant changes", "Thermal ALD from [RuCl2(CO)3]2 and H2O, in which the film or its face changes"], "conditions": "[RuCl2(CO)3]2 at 10 Pa for 2 s, then H2O at 100 Pa for 10 s, each followed by 5 s in vacuum. Single RuCl2(CO)3 units are in equilibrium with larger molecules, which are taken to land as such units with no barrier.", "method": {"slab": "The slab was cut from the crystal at rev-vdW-DF2's lattice (a = 2.711, c = 4.276 Å), and is 6.4 Å thick, with its lowest 50% of atoms held.", "dft": "Plane-wave PAW DFT in our DFT code. Each adsorbed fragment and each step was calculated alone on a slab about 11 to 14 Å wide. Learned potentials proposed poses and paths, and rev-vdW-DF2 gave the structures and the adsorbates' harmonic vibrations. r²SCAN+rVV10, optB88-vdW and RPBE are single points on those. optB88-vdW is close kin to rev-vdW-DF2, so their agreement shows little. RPBE has no dispersion, and can leave a molecule unbound on those structures, which acts as a false barrier to its landing, so its kinetics means little for bulky precursors.", "network": "The steps were listed by rule: the loss of each ligand, the scissions of small fragments, chosen transfers of H and of ligands, and the ways to volatile products. A step outside that list may be faster. A metal complex or silane that any of our cycles doses is taken only in the pose in which it lands, even where a step makes it on the face. Some have a form that is lower by 0.2 to about 2 eV, so such a step can be far too slow. No step here joins C* to C2*, which can matter. ", "rates": "Harmonic transition-state theory, on the adsorbates' own modes less a saddle's lowest, with those under 50 cm⁻¹ raised to that, and ideal gases with their full entropy. There's no tunnelling, and equivalent paths count once. Diffusion and a molecule's landing in its adsorbed state are assumed to have no barrier. An atom joins or leaves a solid, with no barrier, as a bare adatom. On a flat face a lone one usually lies well above the solid, so the last ligand may leave more easily at a real step or island. A metal atom can also do so with one of the face's O, as at a kink, and in a further run with one halogen. Either can give etching, which may or may not be real. Where DFT's layers of a compound film's own elements, or of Al or Zn, gather into islands, atoms also pass straight between those and the solids, which can speed etching as well as growth, though a step's values are a lone adatom's. Other atoms first have to leave theirs.", "simulation": "Our own mean-field rate equations, with 15 sites a nm² and nothing fitted to measurements, ran from the clean face for up to 100 cycles. Residues can go on building up for thousands, so even a growth that isn't marked as still changing may later fall, or stop. By-products never return, one with a metal, Si or B but no C or H leaves no faster than its vapour pressure in that functional allows (where it isn't also a reactant, and the calculated solids and 100 Pa of O2 can make it up; RPBE's is often many powers of ten above the others', and can give false etching), and the face keeps its structure. In a cycle, residues stay on top and block the face, and a solid that their chemical potentials favour is only noted. The precursor was also run by itself, on the steps that all its cycles on this face share, and once more with its metal's carbides, nitrides, oxides and phosphides free to grow and one atomic layer of the film within reach. Any carbon of its own can also become graphite, with no barrier, in a third such run, and in no other. In those three its own O, and its N except on a nitride, are crowded as its other fragments are. No other solid has a surface of its own, so the model can miss the growth of an oxide that ends a real window. The cycles ended sooner only where they repeated exactly, or were very slow to integrate. Any others are marked as still changing if their deposit varied by over 5% plus 0.005 atoms a nm² in the last 30, unless they swing. A swing's mean can depend on the time steps. Bare foreign adatoms that are under 1e-20 a site name no solid, unless the face also holds islands of them, or bare carbon chains. A gas whose solids weren't calculated is assumed to have another halide's vapour pressure: RuCl3 takes RuI3's. In rev-vdW-DF2 at 300 °C, 37 pairs of one metal's like chlorides, bromides and iodides, of which at least one was under 100 Pa, differed by a mean 0.8 powers of ten (6% of the free energy of vaporisation), and Mo's and Rh's fluorides by up to 4.", "crowding": "A fragment's binding weakens as in DFT's layers of it, or of one with the same two or more atoms other than H, and steeply beyond the densest, which a small cell can make too sharp for a large ligand. Any other, and NH3, is raised by the layer's spreading pressure times its van der Waals footprint, and if it's volatile by at most its binding. Any attraction in DFT's layers is left out, unless single atoms gather into islands. A gas with a calculated vapour pressure counts as volatile above 1e-4 Pa, a sharp switch that can itself start or stop the growth. Only this cycle's own layers lend their curves, so another cycle on this face may crowd the same fragment differently. A molecule that may lie on top of the layer takes almost no room, so one that evaporates slowly can pile up past a layer. A metal complex's saddle is raised as its reactants are, and any other by the mean of its two sides. There are no hydrogen bonds between unlike species, so NH3 and H2O are hindered too much. In 5678 of our rev-vdW-DF2 calculations of a fragment or a saddle in a layer of another, made after this rule was chosen, the mean rise was 0.52 eV, and 0.80 eV by this rule, whose mean error was 0.50 eV (77% of the rises' mean size). 40% of those layers were of O, CO, Cl or F, and 75% on pure metals. A full layer can jam, since a step's products need their whole size in it, which can give a false lack of growth. Growth can be very sensitive to those sizes: making one residue 7% smaller cut one cycle's a hundredfold, and giving fragments that differ only in H their own sizes, in place of one, moved some onsets by over 200 K, in several functionals alike. The model also assumes that H crowds only H, that bare metal atoms crowd only each other, that a co-reactant's own O, N, halogen, Si, B, Al or Zn species crowd only each other (but for O beside a halide or oxide precursor), and that all the rest crowd each other. In DFT's layers those groups do crowd each other. The assumption stands in for a real layer's defects and for reactions on top of it, so the groups' amounts can add up to more than a real face holds. One further run has a single group."}, "checks_against_measurements": ["This model missed our pass mark against published processes (70% of each outcome right, and temperatures within 50 K, better than guessing their median and 75% in order). So did an earlier version, whose cases guided its changes. It ran at its own doses, on flat faces, and is fitted to no case, but wasn't built blind to any. Growth counted, self-limited or not, at any temperature that the paper tried, unless one foreign solid stayed favoured. The figures are rev-vdW-DF2's. Its new cases are too few for a pass. Of 6 processes that grew the metal, it grew it in 3, but all of those are just old cases with one more dose. In 6 that grew an oxide or a nitride, it grew no metal, but nothing else either. For 7 precursors, its temperatures of decomposition were a mean 219 K from the published ones (42% of the absolute temperature; +162 K with its sign), or 120 K (23%; +40 K) if their carbon can become graphite, against 85 K for guessing their median. Many of the published ones are only upper bounds, and one is disputed. On the old cases, which are no test of the changes, it grew the metal in 19 of the 24 that did (RPBE in 4, and rev-vdW-DF2 in 2 if every adsorbate crowds every other), and wrongly in 3 of the 11 that didn't. It was off by 78 K (16%; +58 K) in 18 lowest reported temperatures of growth, against 47 K for guessing, and by 267 K (50%; +255 K) in 8 of decomposition, or 126 K (24%; +37 K) with graphite, against 86 K. Temperatures outside 50 to 650 °C count as those ends, and without graphite 9 of the 15 precursors didn't decompose below 650 °C. Most of the processes that grew the metal burn the ligands of Ru, Rh or Ir, and none confirms the model's growth from a chloride, or of a silicide or an aluminide.", "Against the tabulated enthalpies of 26 whole reactions of 12 precursors (halides, carbonyls and RuO₄), for each molecule of precursor, the mean absolute error was 1.57 eV (47% of the mean size) in rev-vdW-DF2, 1.59 (47%) in r²SCAN+rVV10, 1.94 (57%) in optB88-vdW and 1.76 (52%) in RPBE. Every one was too far uphill in every method, so the methods' spread doesn't show this error. VASP repeated three of them in all but RPBE, and was a further 0.05 to 0.36 eV uphill (2% to 13% of the error). In rev-vdW-DF2, 93 differences between them of over 0.3 eV (5.1 on average) were 15% off, and 95% had the right sign. So rev-vdW-DF2 missed our pass mark (0.5 eV and 15%). For 3 that burn two precursors' ligands, the mean absolute error was 5.53 eV (8.9% of the mean size) in rev-vdW-DF2, 4.46 (7.1%) in r²SCAN+rVV10, 5.67 (9.1%) in optB88-vdW and 4.88 (7.8%) in RPBE. So rev-vdW-DF2 missed our pass mark (the same).", "Against 15 barriers of small molecules on Ru, Rh, Ir and NiAl, derived from measurements (three are those of functionals that match molecular beams, one of them RPBE), the mean absolute error was 0.41 eV (46% of the mean size) in rev-vdW-DF2, 0.50 (55%) in r²SCAN+rVV10, 0.35 (39%) in optB88-vdW and 0.16 (18%) in RPBE. On average rev-vdW-DF2 put the 7 from the gas 0.56 eV (77%) too low, the 5 splittings on the surface 0.29 eV (31%) too low and the 3 recombinations 0.28 eV (22%) too high. In rev-vdW-DF2, 29 differences between them of over 0.2 eV (0.87 on average) were 58% off, and 86% had the right sign. So rev-vdW-DF2 missed our pass mark (0.2 eV and 25%, with differences under 50% off and 85% right in sign). RPBE met it. Trends between faces are barely tested. No measured case had a halogen, a precursor or a large ligand, or was on Mo or a silicide.", "Against 9 binding energies of H, O and small molecules on Ru, Rh and Ir, derived from measurements, the mean absolute error was 0.33 eV (29% of the mean size) in rev-vdW-DF2, 0.49 (43%) in r²SCAN+rVV10, 0.33 (29%) in optB88-vdW and 0.29 (25%) in RPBE. In rev-vdW-DF2, all of them were too strong. RPBE's error is mostly that of NH₃ and two alkanes, which it binds too weakly or not at all. In rev-vdW-DF2, 7 differences between them of over 0.2 eV (0.61 on average) were 25% off, and 100% had the right sign. So rev-vdW-DF2 missed our pass mark (0.2 eV and 25%, with differences under 50% off and 85% right in sign). Trends between faces are barely tested. No measured case had a halogen, a precursor or a large ligand, or was on Mo or a compound."], "this_network": {"fragments": 49, "steps": {"with a saddle": 70, "with no saddle on their lowest proposed path": 4, "with an estimated top": 5, "dropped, since a fragment of theirs falls apart by itself": 1}, "layers": 11}, "how_steps_are_given": "Each functional's list is the reaction energy and the barrier (electronic, in eV), and log10 of the rate constant per second at 200, 300 and 400 °C. All are for the bare face, and count from reactants that lie apart, so crowding changes them. A rate is the constant times each reactant's coverage, and a landing's is for one site at its dose's pressure. The bonds and the prefactor are rev-vdW-DF2's, and the prefactor goes with the electronic barrier at 300 °C. The lists of fastest steps rank only scissions, chosen transfers and desorption, and not additions or most other reverse steps, which may be faster.", "cycle": {"simulation": "rev-vdW-DF2's at 200 °C", "outcome": "self-limited growth", "its last cycle's balance for each Ru atom, to two figures, without traces but with side reactions, which an endless supply of gas can make huge": "0.36 [RuCl2(CO)3]2(g) + 0.28 RuCl2(CO)3(g) + 1.1 H2O(g) → Ru(s) + 1.1 CO2(g) + 1.9 CO(g) + 0.12 H2(g) + 2 HCl(g)", "route": "One closed route along that cycle's net flows, for one unit of Ru. Others run beside it, so its net reaction needn't be the balance.", "net": {"reaction": "1/2 [RuCl2(CO)3]2(g) + H2O(g) → Ru(s) + CO2(g) + 2 CO(g) + 2 HCl(g)", "electronic energy, and free energy at 200, 300 and 400 °C with each gas at 1 bar, in eV": {"rev-vdW-DF2": [2.4, -0.21, -0.69, -1.16], "r²SCAN+rVV10": [2.73, 0.13, -0.35, -0.82], "optB88-vdW": [2.51, -0.1, -0.58, -1.05], "RPBE": [1.94, -0.67, -1.14, -1.61]}, "by_other_methods": {"about": "Enthalpy at 298 K, partly from measurement. The gases and the solid's free atoms are in each method, in Gaussians, with rev-vdW-DF2's vibrations. The atoms condense by their elements' measured enthalpies of sublimation (CRC Handbook, 2000), and a compound forms from its elements in rev-vdW-DF2. It has no spin–orbit coupling, whose lowering of a heavy atom would put deposition further downhill. No rate or simulation uses it. Against the tabulated enthalpies of 12 reductions of gaseous halides and oxides by H₂, the mean absolute error was 0.46 eV (20% of the mean size) in ωB97M-V, 0.55 (23%) in ωB97M(2) and 0.35 (15%) in CCSD(T). So ωB97M-V missed our pass mark (0.5 eV and 15%). On the 26 reactions by which the slabs' methods were checked, the mean absolute error was 0.72 eV (21% of the mean size) in ωB97M-V, 0.85 (25%) in ωB97M(2) and 0.32 (9.4%) in CCSD(T). On the 3 that burn ligands, the mean absolute error was 1.68 eV (2.7% of the mean size) in ωB97M-V, 1.68 (2.7%) in ωB97M(2) and 0.32 (2.1%) in CCSD(T) (on the 1 that gave a value). No scored case had Rh or Ir.", "enthalpy_at_25_°C_eV": {"ωB97M-V": 1.34, "ωB97M(2)": 2.07}}}, "doses": [{"dose": "[RuCl2(CO)3]2", "sum": "1/2 [RuCl2(CO)3]2(g) + O* → Ru(s) + CO2(g) + 2 CO(g) + 2 Cl*", "steps": [{"step": "[RuCl2(CO)3]2(g) → 2 RuCl2(CO)3*", "times": "1/2", "rev-vdW-DF2": [-7.79, 0.0, 3.6, 3.4, 2.5], "r²SCAN+rVV10": [-8.65, 0.0, 3.6, 3.5, 3.3], "optB88-vdW": [-7.53, 0.0, 3.6, 3.5, 2.9], "RPBE": [-4.23, 0.0, 0.7, -1.3, -2.7]}, {"step": "RuCl2(CO)3* → RuCl2(CO)2* + CO*", "note": "In DFT further bonds parted beyond its top.", "rev-vdW-DF2": [-0.64, 0.2, 10.5, 10.9, 11.1], "r²SCAN+rVV10": [-0.75, 0.15, 11.0, 11.3, 11.5], "optB88-vdW": [-0.64, 0.2, 10.5, 10.9, 11.1], "RPBE": [-0.65, 0.19, 10.6, 11.0, 11.2], "bonds_at_the_saddle": "Ru–C 3.13 Å", "log10_prefactor": 12.7}, {"step": "RuCl2(CO)2* → RuCl2(CO)* + CO*", "rev-vdW-DF2": [0.32, 0.51, 8.2, 9.2, 9.8], "r²SCAN+rVV10": [0.33, 0.54, 7.9, 8.9, 9.6], "optB88-vdW": [0.36, 0.52, 8.2, 9.1, 9.8], "RPBE": [0.26, 0.52, 8.1, 9.1, 9.7], "bonds_at_the_saddle": "Ru–C 3.18 Å", "log10_prefactor": 13.7}, {"step": "RuCl2(CO)* → RuCl2* + CO*", "rev-vdW-DF2": [-0.4, 0.15, 11.1, 11.4, 11.7], "r²SCAN+rVV10": [-0.45, 0.12, 11.4, 11.7, 11.9], "optB88-vdW": [-0.48, 0.1, 11.7, 11.9, 12.1], "RPBE": [-0.68, 0.0, 12.7, 12.7, 12.8], "bonds_at_the_saddle": "Ru–C 2.41 Å", "log10_prefactor": 12.7}, {"step": "RuCl2* → RuCl* + Cl*", "rev-vdW-DF2": [-0.32, 0.3, 9.5, 10.0, 10.4], "r²SCAN+rVV10": [-0.29, 0.32, 9.3, 9.9, 10.3], "optB88-vdW": [-0.29, 0.33, 9.2, 9.8, 10.2], "RPBE": [-0.48, 0.38, 8.6, 9.3, 9.8], "bonds_at_the_saddle": "Ru–Cl 3.02 Å", "log10_prefactor": 12.7}, {"step": "RuCl* → Ru* + Cl*", "rev-vdW-DF2": [-0.14, 0.43, 7.8, 8.6, 9.1], "r²SCAN+rVV10": [-0.18, 0.39, 8.2, 8.9, 9.4], "optB88-vdW": [-0.07, 0.47, 7.3, 8.2, 8.8], "RPBE": [0.21, 0.77, 4.1, 5.5, 6.5], "bonds_at_the_saddle": "Ru–Cl 2.69 Å", "log10_prefactor": 12.3}, {"step": "CO* + O* → CO2*", "rev-vdW-DF2": [1.39, 1.67, -4.9, -1.8, 0.4], "r²SCAN+rVV10": [1.45, 1.85, -6.7, -3.3, -0.9], "optB88-vdW": [1.46, 1.68, -5.0, -1.9, 0.3], "RPBE": [1.5, 1.68, -4.9, -1.8, 0.3], "bonds_at_the_saddle": "O–C 1.69 Å", "log10_prefactor": 12.9}, {"step": "CO2* → CO2(g)", "rev-vdW-DF2": [0.5, 0.5, 10.9, 11.8, 12.4], "r²SCAN+rVV10": [0.74, 0.74, 8.3, 9.7, 10.6], "optB88-vdW": [0.45, 0.45, 11.4, 12.2, 12.8], "RPBE": [-0.37, 0.0, 13.0, 13.1, 13.1], "log10_prefactor": 16.2}, {"step": "CO* → CO(g)", "times": "2", "rev-vdW-DF2": [2.03, 2.03, -5.3, -1.7, 0.8], "r²SCAN+rVV10": [2.22, 2.22, -7.3, -3.4, -0.6], "optB88-vdW": [1.99, 1.99, -4.8, -1.3, 1.1], "RPBE": [1.65, 1.65, -1.2, 1.7, 3.7], "log10_prefactor": 16.2}, {"step": "Ru* → Ru(s)", "reaction_energy_eV": {"rev-vdW-DF2": -1.34, "r²SCAN+rVV10": -1.37, "optB88-vdW": -1.26, "RPBE": -1.24}}]}, {"dose": "H2O", "sum": "H2O(g) + 2 Cl* → 2 HCl(g) + O*", "steps": [{"step": "H2O(g) → H2O*", "rev-vdW-DF2": [-0.61, 0.0, 5.3, 5.2, 5.2], "r²SCAN+rVV10": [-0.74, 0.0, 5.3, 5.2, 5.2], "optB88-vdW": [-0.61, 0.0, 5.3, 5.2, 5.2], "RPBE": [-0.17, 0.0, 4.6, 4.5, 4.5]}, {"step": "H2O* + O* → 2 OH*", "rev-vdW-DF2": [0.2, 0.53, 7.3, 8.0, 8.6], "r²SCAN+rVV10": [0.18, 0.61, 6.5, 7.4, 8.0], "optB88-vdW": [0.21, 0.54, 7.2, 8.0, 8.6], "RPBE": [0.39, 0.57, 6.9, 7.7, 8.3], "bonds_at_the_saddle": "O–H 1.30 Å, H–O 1.16 Å", "log10_prefactor": 12.7}, {"step": "Cl* + OH* → HCl* + O*", "times": "2", "rev-vdW-DF2": [1.27, 1.27, 1.4, 3.4, 4.8], "r²SCAN+rVV10": [1.38, 1.38, 0.3, 2.5, 4.0], "optB88-vdW": [1.22, 1.22, 1.9, 3.8, 5.1], "RPBE": [1.12, 1.12, 2.5, 4.3, 5.5], "bonds_at_the_saddle": "Cl–H 1.41 Å, H–O 1.52 Å", "log10_prefactor": 14.6}, {"step": "HCl* → HCl(g)", "times": "2", "rev-vdW-DF2": [0.36, 0.36, 10.6, 11.1, 11.4], "r²SCAN+rVV10": [0.47, 0.47, 9.4, 10.1, 10.6], "optB88-vdW": [0.37, 0.37, 10.5, 11.1, 11.4], "RPBE": [-0.12, 0.0, 13.0, 13.1, 13.1], "log10_prefactor": 14.3}]}]}, "competing_reactions": {"fastest_steps_of_each_reactant_and_ligand": {"RuCl2(CO)3*": [{"step": "RuCl2(CO)3* → RuCl(CO)3* + Cl*", "note": "In DFT further bonds parted beyond its top.", "rev-vdW-DF2": [-0.9, 0.03, 12.0, 12.1, 12.1], "r²SCAN+rVV10": [-1.03, 0.02, 12.1, 12.1, 12.1], "optB88-vdW": [-0.8, 0.03, 12.0, 12.0, 12.1], "RPBE": [-0.64, 0.01, 12.2, 12.2, 12.2], "bonds_at_the_saddle": "Ru–Cl 3.18 Å", "log10_prefactor": 12.3}, {"step": "RuCl2(CO)3* → RuCl2(CO)2* + CO*", "values": "as above"}, {"step": "RuCl2(CO)3* + H* → RuCl(CO)3* + HCl*", "note": "Its top isn't a converged saddle, but is held where a learned potential's was.", "rev-vdW-DF2": [1.11, -5.7, -2.4, -0.1], "r²SCAN+rVV10": [1.15, 1.88, -7.4, -3.8, -1.3], "optB88-vdW": [1.13, 1.66, -5.0, -1.8, 0.4], "RPBE": [1.14, 1.49, -3.2, -0.3, 1.7], "log10_prefactor": 12.8}, {"step": "RuCl2(CO)3* → RuCl2(CO)3(g)", "rev-vdW-DF2": [4.84, 4.84, -33.4, -24.5, -18.3], "r²SCAN+rVV10": [5.38, 5.38, -39.2, -29.3, -22.4], "optB88-vdW": [4.75, 4.75, -32.5, -23.7, -17.6], "RPBE": [2.7, 2.7, -10.6, -5.7, -2.3], "log10_prefactor": 18.0}], "H2O*": [{"step": "H2O* → H2O(g)", "rev-vdW-DF2": [0.61, 0.61, 9.0, 9.9, 10.6], "r²SCAN+rVV10": [0.74, 0.74, 7.6, 8.8, 9.6], "optB88-vdW": [0.61, 0.61, 9.0, 10.0, 10.6], "RPBE": [0.17, 0.17, 13.0, 13.1, 13.1], "log10_prefactor": 15.3}, {"step": "H2O* + O* → 2 OH*", "values": "as above"}, {"step": "H2O* → OH* + H*", "rev-vdW-DF2": [-0.53, 0.81, 5.6, 6.7, 7.6], "r²SCAN+rVV10": [-0.62, 0.87, 4.9, 6.2, 7.1], "optB88-vdW": [-0.49, 0.84, 5.3, 6.5, 7.3], "RPBE": [-0.28, 0.89, 4.7, 6.0, 6.9], "bonds_at_the_saddle": "O–H 1.45 Å", "log10_prefactor": 13.8}], "CO*": [{"step": "CO* → CO(g)", "values": "as above"}, {"step": "CO* → C* + O*", "rev-vdW-DF2": [-0.25, 2.03, -8.7, -5.1, -2.5], "r²SCAN+rVV10": [-0.44, 2.07, -9.1, -5.4, -2.8], "optB88-vdW": [-0.18, 2.13, -9.8, -5.9, -3.2], "RPBE": [0.21, 2.42, -12.9, -8.5, -5.4], "bonds_at_the_saddle": "C–O 1.77 Å", "log10_prefactor": 12.8}]}, "the_precursor_alone": {"about": "One dose and purge of the precursor on the clean face at 400 °C, in rev-vdW-DF2's simulation.", "gases_given_off_less_taken_up_per_nm2": {"CO(g)": 67, "RuCl2(CO)3(g)": -22, "Cl2(g)": 18, "[RuCl2(CO)3]2(g)": -0.29, "RuCl3(g)": 0.028}, "left_on_each_nm2": {"Cl*": 7.8}, "doubt": "For its gases to leave at 400 °C, the model's crowding has to weaken their binding: Cl2's by at least 2.9 eV. On a real face they may stay, or react in another way.", "one_of_its_routes": "RuCl2(CO)3(g) → Ru(s) + Cl2(g) + 3 CO(g)", "steps": [{"step": "RuCl2(CO)3(g) → RuCl2(CO)3*", "rev-vdW-DF2": [-4.84, 0.0, 1.3, 2.9, 3.6], "r²SCAN+rVV10": [-5.38, 0.0, 0.2, 2.0, 3.1], "optB88-vdW": [-4.75, 0.0, 0.9, 2.5, 3.5], "RPBE": [-2.7, 0.0, 3.7, 3.7, 3.6]}, {"step": "RuCl2(CO)3* → RuCl2(CO)2* + CO*", "values": "as above"}, {"step": "RuCl2(CO)2* → RuCl2(CO)* + CO*", "values": "as above"}, {"step": "RuCl2(CO)* → RuCl2* + CO*", "values": "as above"}, {"step": "RuCl2* → RuCl* + Cl*", "values": "as above"}, {"step": "RuCl* → Ru* + Cl*", "values": "as above"}, {"step": "CO* → CO(g)", "times": "3", "values": "as above"}, {"step": "2 Cl* → Cl2(g)", "note": "No minimum was found for Cl2*, whose pieces stand for it.", "rev-vdW-DF2": [5.22, 5.22, -38.9, -29.4, -22.7], "r²SCAN+rVV10": [5.78, 5.78, -44.9, -34.3, -26.9], "optB88-vdW": [5.14, 5.14, -38.1, -28.7, -22.1], "RPBE": [4.19, 4.19, -28.0, -20.4, -15.0], "log10_prefactor": 16.5}, {"step": "Ru* → Ru(s)", "values": "as above"}]}, "by_thermodynamics": {"about": "Each reactant's most favourable overall reaction by itself or with the film, whatever its rate, among the calculated solids and this network's gases, by rev-vdW-DF2's free energy at 300 °C.", "[RuCl2(CO)3]2": {"reaction": "[RuCl2(CO)3]2(g) → 2 Ru(s) + 3 C(s) + 3 CO2(g) + 2 Cl2(g)", "electronic energy, and free energy at 200, 300 and 400 °C with each gas at 1 bar, in eV": {"rev-vdW-DF2": [2.17, -0.09, -0.54, -0.97], "r²SCAN+rVV10": [2.83, 0.57, 0.13, -0.3], "optB88-vdW": [2.59, 0.33, -0.11, -0.54], "RPBE": [2.49, 0.23, -0.21, -0.65]}, "agreement": "The functionals disagree on the sign at 300 °C, where they differ by up to 0.67 eV, or 271% of its mean size."}, "H2O": "none"}, "decomposition_in_the_gas": {"method": "Single points in Gaussian bases in our DFT code, on PBE0-D3(BJ) structures, for the single steps that a search with the learned potential OrbMol-v2 found likeliest. Saddles have transition-state theory's rates, and bonds that break without one a ceiling, from rejoining at every collision. The rates are for 10 Pa of the vapour in 100 Pa of N2, and are forward ones alone, so less is lost where the products rejoin. Surfaces, chains and routes of several steps aren't counted, and can be far faster. Against 5 measured rates of silanes' and aluminium alkyls' eliminations at high pressure, the rates were off by a mean factor of 18.1 in ωB97M-V, 19.8 in PBE0-D3(BJ) and 86.0 in r²SCAN-D4. As free-energy barriers, in ωB97M-V, 8 differences between them of over 0.2 eV (0.68 on average) were 29% off, and 100% had the right sign. So ωB97M-V missed our pass mark (tenfold, with differences under 50% off and 85% right in sign). No transition metal's rate was checked, nor the slowing at low pressure. These rates aren't in the simulation.", "[RuCl2(CO)3]2": {"fastest_at_400_°C": "Ru2Cl4(CO)6 → Ru2Cl4(CO)5 + CO", "doubts": ["Some of these results are doubtful; see the notes after them."], "log10 of a ceiling on the calculated channels' forward rate per second at 200, 300 and 400 °C": {"ωB97M-V": [6.9, 6.8, 6.8], "PBE0-D3(BJ)": [6.9, 6.8, 6.4], "r²SCAN-D4": [6.8, 6.8, 6.2], "ωB97M(2)": [6.9, 6.8, 6.8], "CCSD(T)": [6.9, 6.8, 6.8]}, "note": "The rate also counts the bridged molecule's own channels, which fade as it splits, so it can fall with temperature.", "notes_on_the_results": {"doubts": ["The splitting of Ru2Cl4(CO)6 isn't counted as decomposition. In ωB97M-V, under 0.1% of the formula units in 10 Pa are single RuCl2(CO)3 at 100 °C, and 6.03% at 400 °C. The total lacks their reactions with each other, and the oligomers' own channels, but for a neutral ligand's loss."]}}, "H2O": {"fastest_at_400_°C": "H2O → OH + H", "log10 of a ceiling on the calculated channels' forward rate per second at 200, 300 and 400 °C": {"ωB97M-V": [-45.4, -36.0, -29.4], "PBE0-D3(BJ)": [-44.1, -35.0, -28.5], "r²SCAN-D4": [-44.1, -34.9, -28.5], "ωB97M(2)": [-45.7, -36.3, -29.6], "CCSD(T)": [-45.7, -36.3, -29.6]}}}}, "simulated_growth": {"about": "Simulated every 25 °C. Growth is the metal's atoms a nm² in the last cycle, and counts from 0.15. It's unlimited, as in chemical vapour deposition, if it's over 30 or if a dose of the precursor by itself still deposits over a quarter as much after 200 to 1,900 s of it, on the shared steps, which lack any traps or routes that this cycle's add. That deposit may then still be changing, by tenfold or more. What one reactant deposits otherwise is named at about that share, and etching is a net loss of the metal. Such rates assume an endless supply of gas. Self-limited growth needn't be saturated, since the cycle may clear the residues that stop a reactant by itself. A window is where growth is self-limited, the metal's share of the deposit is within 9 at.% of the film's, the precursor doesn't go on depositing with its residues, and no foreign solid is named. One is named only if it's favoured at the end of every dose (in unlimited growth, of the precursor's), among the elements and the incomplete set of compounds, nearly all binary, that were calculated. The face also has to hold over one atom a nm² of each of its foreign elements, even if only in whole ligands, so a solid may be favoured within a window too. Of several, the one that gains most for each of its atoms is named, though another may be more stable. All four functionals put every checked deposition from a halide, a carbonyl or RuO4 too far uphill, by about half of its enthalpy's mean size, so a lack of growth, or etching, may be false even where they agree.", "doubt": "The precursor's carbon has no sink in the model's main runs, so any that stays shuts the face, and limits the growth by assumption. A lack of deposition by the precursor alone, or a window's upper end, is therefore no sign that it's stable. In the other limit, if its carbon can also become graphite with no barrier, which may be too easy, the precursor alone first goes on depositing at 300 °C in rev-vdW-DF2. Only bare C atoms and chains become graphite, so any other fragments can jam the face, and delay that by over 100 K. RuCl3 (which is assumed to be as volatile as RuI3) leaves as fast as its vapour pressure in the model allows at 425 to 475 °C in rev-vdW-DF2; 375 to 550 °C in r²SCAN+rVV10; 425 to 525 °C in optB88-vdW. That rate is an upper bound, and the pressure can be several powers of ten off, so any etching, onset or end of growth there is unsure. At 175 °C in rev-vdW-DF2, where no growth is given, Ru starts to deposit within 200 more cycles, though perhaps not as the pure film. A functional was run so long at one temperature at most, so growth may start late at others too.", "rev-vdW-DF2": {"outcomes": {"50 to 175 °C": "no growth of Ru", "200 °C": "self-limited growth", "225 to 575 °C": "no growth of Ru, with solid RuO2 favoured", "600 to 650 °C": "unlimited growth"}, "°C": [100, 150, 200, 250, 300, 350, 400], "Ru in a cycle": [0, 0, 0.71, 0, 0, 0, 0], "Ru from the precursor alone, with no sink for its carbon": [0, 0, 0, 0.019, 0.3, 2.7, 18], "Ru from the precursor alone, if its residues can form solids, and its carbon graphite, with no barrier": [0, 0, 0, 0.019, 0.3, 2.7, 18], "still_changing_in_the_last_cycle": "50 and 175 to 200 °C", "earlier_cycles_that_did_grow_where_the_last_doesn't,_if_ten_or_more": {"225 °C": 16, "275 °C": 11}, "C left in broken ligands by its first dose": [0, 0, 0, 0, 0, 0, 0], "at_175_°C_where_the_cycles_give_no_growth": {"left_on_each_nm2": {"Cl*": 8.6, "O*": 0.21}, "Ru in a cycle, as the mean of the last 20 of 200 more": 0.75}}, "r²SCAN+rVV10": {"outcomes": {"50 to 225 °C": "no growth of Ru", "250 to 625 °C": "no growth of Ru, with solid RuO2 favoured", "650 °C": "unlimited growth, with solid RuO2 favoured"}, "°C": [100, 150, 200, 250, 300, 350, 400], "Ru in a cycle": [0, 0, 0, 0, 0, 0, 0], "Ru from the precursor alone, with no sink for its carbon": [0, 0, 0, 0, 0.011, 0.17, 1.4], "Ru from the precursor alone, if its residues can form solids, and its carbon graphite, with no barrier": [0, 0, 0, 0, 0.011, 0.17, 1.4], "still_changing_in_the_last_cycle": "250 °C", "C left in broken ligands by its first dose": [0, 0, 0, 0, 0, 0, 0], "at_400_°C_where_the_cycles_give_no_growth": {"left_on_each_nm2": {"O*": 16}}}, "optB88-vdW": {"outcomes": {"50 to 150 °C": "no growth of Ru", "175 to 575 °C": "no growth of Ru, with solid RuO2 favoured", "600 °C": "unlimited growth, with solid RuO2 favoured", "625 to 650 °C": "unlimited growth"}, "°C": [100, 150, 200, 250, 300, 350, 400], "Ru in a cycle": [0, 0.0077, 0, 0, 0, 0, 0], "Ru from the precursor alone, with no sink for its carbon": [0, 0, 0, 0.0072, 0.14, 1.5, 12], "Ru from the precursor alone, if its residues can form solids, and its carbon graphite, with no barrier": [0, 0, 0, 0.0072, 0.14, 1.5, 12], "still_changing_in_the_last_cycle": "150 to 175 °C", "earlier_cycles_that_did_grow_where_the_last_doesn't,_if_ten_or_more": {"175 °C": 29, "200 °C": 17, "225 °C": 10}, "C left in broken ligands by its first dose": [0, 0, 0, 0, 0, 0, 0], "at_400_°C_where_the_cycles_give_no_growth": {"left_on_each_nm2": {"O*": 15}}}, "RPBE": {"outcomes": {"50 to 250 °C": "no growth of Ru", "275 °C": "self-limited growth", "300 to 600 °C": "no growth of Ru", "625 to 650 °C": "unlimited growth"}, "°C": [100, 150, 200, 250, 300, 350, 400], "Ru in a cycle": [0, 0, 0, 0.0069, 0, 0, 0], "Ru from the precursor alone, with no sink for its carbon": [0, 0, 0, 0, 0.038, 0.3, 1.9], "Ru from the precursor alone, if its residues can form solids, and its carbon graphite, with no barrier": [0, 0, 0, 0, 0.038, 0.3, 1.9], "still_changing_in_the_last_cycle": "275 °C", "earlier_cycles_that_did_grow_where_the_last_doesn't,_if_ten_or_more": {"300 °C": 17, "325 °C": 15, "350 °C": 16, "375 °C": 10}, "C left in broken ligands by its first dose": [0, 0, 0, 0, 0, 0, 0], "at_250_°C_where_the_cycles_give_no_growth": {"left_on_each_nm2": {"Cl*": 6.9, "O*": 0.057}, "most_limiting_step": "None was confirmed. Making 2 Cl* → Cl2(g) ten times faster both ways raises the growth a few cycles later from 0.0073 to 0.018, the most of 13 tried that pile up no residue, but that gain fades. Over the last 20 of 200 more cycles the mean growth is 1.5e-07 with that haste, and 2.5e-07 without. No other step was followed so long."}}, "rev-vdW-DF2, if every adsorbate crowds every other": {"50 to 175 °C": "no growth of Ru", "200 to 225 °C": "self-limited growth", "250 to 400 °C": "no growth of Ru, with solid RuO2 favoured", "425 to 450 °C": "unlimited growth, with solid RuO2 favoured", "475 to 650 °C": "unlimited growth"}, "rev-vdW-DF2, if a metal atom can join or leave the film with one halogen, as at a kink": {"50 to 175 °C": "no growth of Ru", "200 °C": "self-limited growth", "225 to 575 °C": "no growth of Ru, with solid RuO2 favoured", "600 to 650 °C": "unlimited growth"}}, "one_simulated_cycle": {"about": "Cycle 100 of rev-vdW-DF2's simulation at 200 °C, on each nm². Only the largest amounts are given.", "doses": [{"dose": "[RuCl2(CO)3]2", "gases_given_off_less_taken_up": {"CO(g)": 1.4, "CO2(g)": 0.75, "[RuCl2(CO)3]2(g)": -0.25, "RuCl2(CO)3(g)": -0.2}, "left_after_its_purge": {"O*": 11, "Cl*": 1.6}}, {"dose": "H2O", "gases_given_off_less_taken_up": {"HCl(g)": 1.4, "H2O(g)": -0.8, "H2(g)": 0.084}, "left_after_its_purge": {"O*": 12, "Cl*": 0.22}}], "atoms_still_piling_up_in_each_cycle": {"O": 0.053}}, "simulated_window_up_to_400_°C": {"rev-vdW-DF2": "200 °C", "r²SCAN+rVV10": "none", "optB88-vdW": "none", "RPBE": "275 °C", "agreement": "The functionals disagree on whether there is one.", "rev-vdW-DF2, if every adsorbate crowds every other": "200 to 225 °C", "rev-vdW-DF2, if a metal atom can join or leave the film with one halogen, as at a kink": "200 °C", "what the precursor's own deposition leaves of each window if its carbon can also become graphite with no barrier": {"rev-vdW-DF2": "200 °C", "RPBE": "275 °C"}, "solids_within_a_cycle": "At 200 °C rev-vdW-DF2 favours solid RuO2 after [RuCl2(CO)3]2, by 0.03 eV an atom. The model keeps such atoms on top, for another dose to remove, so a real film may be less pure, or that solid."}}